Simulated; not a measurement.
{"material": "amorphous Zr₀.₆Y₀.₄O₁.₈ on GaN", "family": "amorphous insulators on GaN and silicon carbide", "design": {"channel": "GaN", "host": "Zr", "guest": "Y", "share": 0.4, "nitrogen": 0}, "what": "one cell of amorphous Zr₀.₆Y₀.₄O₁.₈", "formula": "Y14Zr21O63", "method": "Quenched from the melt with the learned potential PET-MAD, which also gave the vibrations, and relaxed with its cell in r²SCAN (our DFT code). The gap with vibrations is from one snapshot, so its difference from the gap at rest is noisy. A gap is at Γ. It passes over one filled level for every 20 anions, and up to as many empty ones that are spread over fewer than ten atoms. The optical permittivity is from r²SCAN in VASP.", "check_against_measurements": {"summary": "Barriers for holes were compared with 18 photoemission values from three groups, mostly of simple oxides on GaN. A change of insulator within one group's values was 0.63 eV off, against 1.03 eV for predicting no change, but among the metal oxides alone it was hardly better than predicting no change. Barriers for electrons failed the same check (1.6 eV off, no better than no change), and oxynitrides, the interface's own dipole and the other properties are unchecked.", "properties": {"barrier for holes": {"bar": "missed, with an error in a change of 0.63 eV, where 0.5 was allowed and predicting no change gives 1.03", "least_change_taken_as_resolved": "0.65 eV"}}, "failed": {"barrier for electrons": "an error in a change of 1.63 eV, against a bar of 0.50 and 1.60 for predicting no change"}}, "caveats": ["The hybrid's gaps of these glasses can miss those of real films by about 2 eV either way. Silica's is 9.9 eV against a measured 8.9 (Afanas'ev and Stesmans, 2000), and MgO's barriers on GaN are 2.3 eV for holes and 0.1 for electrons, against a measured 1.2 and 2.8 (Supardan and colleagues, 2019)."], "caution": "Some of these results are doubtful; see the notes after them.", "quench_ps": 14.1, "partly_crystallised": false, "density_g_cm3": 5.1, "optical_permittivity_zz": 4.217, "gap_ev": {"r2scan": 4.285, "hse06": 5.34, "dielectric_dependent_pbe0": 5.978, "dielectric_dependent_pbe0_with_vibrations": 5.785}, "cations": {"Y": {"anions_around": 6.857, "median_bond_angstrom": 2.308}, "Zr": {"anions_around": 6.095, "median_bond_angstrom": 2.107}}, "largest_force_left_ev_angstrom": 0.028, "structure_from_learned_potential": {"lattice_angstrom": [[11.059, 0.0, 0.0], [0.0, 11.059, 0.0], [0.0, 0.0, 11.059]], "sites_fractional": [["O", 0.0197, 0.387, 0.3857], ["Y", 0.1923, 0.2827, 0.5387], ["Y", 0.7754, 0.8129, 0.4365], ["O", 0.3329, 0.6563, 0.4782], ["Zr", 0.694, 0.1045, 0.41], ["Zr", 0.9899, 0.0724, 0.5929], ["O", 0.9988, 0.0469, 0.2531], ["O", 0.259, 0.7185, 0.0173], ["Zr", 0.6436, 0.4574, 0.9463], ["O", 0.3654, 0.1732, 0.5382], ["O", 0.3406, 0.3608, 0.6853], ["O", 0.0939, 0.9271, 0.666], ["O", 0.46, 0.1094, 0.7497], ["O", 0.6077, 0.7131, 0.4724], ["Zr", 0.0464, 0.217, 0.2655], ["Zr", 0.161, 0.1727, 0.8858], ["O", 0.6099, 0.3549, 0.1028], ["O", 0.297, 0.9379, 0.4514], ["O", 0.8269, 0.682, 0.577], ["Y", 0.9348, 0.9697, 0.8824], ["O", 0.6628, 0.7729, 0.151], ["Zr", 0.5082, 0.2791, 0.6386], ["O", 0.1663, 0.1486, 0.7061], ["O", 0.3369, 0.1837, 0.97], ["O", 0.9656, 0.7819, 0.0123], ["O", 0.7807, 0.3215, 0.9395], ["O", 0.7758, 0.4282, 0.6036], ["O", 0.5217, 0.0101, 0.3551], ["O", 0.3402, 0.4245, 0.0938], ["Zr", 0.9881, 0.7743, 0.6346], ["O", 0.8265, 0.0165, 0.0322], ["Zr", 0.5615, 0.9157, 0.1872], ["O", 0.9121, 0.2924, 0.1577], ["Zr", 0.7272, 0.6124, 0.2106], ["O", 0.1606, 0.3685, 0.8834], ["O", 0.9366, 0.4487, 0.8296], ["O", 0.6029, 0.9335, 0.8501], ["Zr", 0.3659, 0.101, 0.3687], ["Y", 0.8838, 0.6437, 0.8853], ["O", 0.1177, 0.0116, 0.9541], ["O", 0.1271, 0.252, 0.0959], ["Zr", 0.6133, 0.006, 0.6887], ["Y", 0.1101, 0.9168, 0.3799], ["O", 0.8574, 0.1821, 0.4795], ["Zr", 0.3709, 0.5457, 0.6241], ["Zr", 0.0947, 0.4665, 0.7403], ["O", 0.207, 0.5963, 0.228], ["Y", 0.8355, 0.282, 0.7487], ["O", 0.2877, 0.0572, 0.2075], ["O", 0.4383, 0.7949, 0.2716], ["Zr", 0.6684, 0.5887, 0.6253], ["Zr", 0.3086, 0.2602, 0.1465], ["O", 0.0112, 0.3217, 0.6353], ["O", 0.7534, 0.4637, 0.3389], ["O", 0.1868, 0.4854, 0.5714], ["O", 0.1099, 0.1166, 0.4556], ["Zr", 0.4707, 0.0341, 0.927], ["Y", 0.4154, 0.736, 0.8657], ["O", 0.488, 0.5764, 0.9713], ["Zr", 0.4442, 0.7983, 0.4556], ["O", 0.5527, 0.5419, 0.2503], ["O", 0.9369, 0.9244, 0.4964], ["Zr", 0.5907, 0.36, 0.2866], ["O", 0.5426, 0.3648, 0.8222], ["Y", 0.8921, 0.8957, 0.1672], ["O", 0.0459, 0.6408, 0.7443], ["Zr", 0.853, 0.3645, 0.4548], ["Y", 0.2436, 0.9215, 0.0697], ["O", 0.4476, 0.2445, 0.2685], ["Y", 0.361, 0.4185, 0.893], ["Y", 0.3966, 0.6163, 0.1563], ["Y", 0.7415, 0.1881, 0.0859], ["O", 0.872, 0.0804, 0.7267], ["O", 0.5698, 0.0738, 0.0794], ["O", 0.076, 0.7356, 0.4711], ["O", 0.4749, 0.9091, 0.6083], ["Y", 0.3003, 0.9998, 0.6586], ["O", 0.497, 0.6646, 0.6928], ["O", 0.5895, 0.2524, 0.4622], ["Zr", 0.1044, 0.6766, 0.0978], ["O", 0.9829, 0.2056, 0.8932], ["O", 0.8784, 0.8151, 0.7766], ["O", 0.7208, 0.2265, 0.2764], ["O", 0.7026, 0.9702, 0.5359], ["Y", 0.1368, 0.5709, 0.4039], ["O", 0.2917, 0.5774, 0.7896], ["O", 0.4443, 0.8805, 0.0416], ["O", 0.8618, 0.7158, 0.2795], ["O", 0.7688, 0.5621, 0.0456], ["O", 0.736, 0.964, 0.2853], ["O", 0.6625, 0.186, 0.682], ["O", 0.2246, 0.2663, 0.3202], ["Zr", 0.978, 0.3587, 0.0012], ["O", 0.018, 0.5347, 0.0335], ["O", 0.5293, 0.4606, 0.5738], ["O", 0.332, 0.9264, 0.8487], ["O", 0.1082, 0.8355, 0.1985], ["O", 0.7076, 0.5747, 0.8038]]}, "structure_after_r2scan": {"lattice_angstrom": [[11.273, -0.053, -0.321], [-0.053, 10.729, 0.086], [-0.321, 0.086, 11.231]], "sites_fractional": [["O", 0.033, 0.3867, 0.3874], ["Y", 0.1869, 0.2855, 0.5362], ["Y", 0.7638, 0.8018, 0.4316], ["O", 0.3287, 0.6638, 0.4793], ["Zr", 0.6955, 0.0928, 0.4137], ["Zr", 0.9827, 0.0731, 0.5914], ["O", 0.0073, 0.0416, 0.2511], ["O", 0.2568, 0.7172, 0.024], ["Zr", 0.6495, 0.4677, 0.9406], ["O", 0.3536, 0.1773, 0.542], ["O", 0.3439, 0.3602, 0.688], ["O", 0.1041, 0.9228, 0.6289], ["O", 0.4591, 0.1101, 0.7471], ["O", 0.5956, 0.7145, 0.4796], ["Zr", 0.049, 0.2199, 0.271], ["Zr", 0.1641, 0.1697, 0.8776], ["O", 0.636, 0.384, 0.1131], ["O", 0.2953, 0.9526, 0.4381], ["O", 0.8225, 0.6764, 0.5781], ["Y", 0.9391, 0.976, 0.896], ["O", 0.6403, 0.7649, 0.1587], ["Zr", 0.5044, 0.275, 0.6441], ["O", 0.1573, 0.1488, 0.7], ["O", 0.3359, 0.1866, 0.964], ["O", 0.969, 0.7884, 0.0191], ["O", 0.7846, 0.3224, 0.9407], ["O", 0.7649, 0.4225, 0.6036], ["O", 0.5246, 0.99, 0.3586], ["O", 0.3474, 0.4212, 0.0838], ["Zr", 0.9819, 0.7734, 0.6304], ["O", 0.828, 0.0197, 0.0352], ["Zr", 0.5519, 0.9178, 0.1849], ["O", 0.9127, 0.2899, 0.1589], ["Zr", 0.7249, 0.6034, 0.1999], ["O", 0.1686, 0.3667, 0.8775], ["O", 0.9443, 0.4469, 0.8293], ["O", 0.5837, 0.9162, 0.8456], ["Zr", 0.3942, 0.1218, 0.3771], ["Y", 0.8923, 0.6459, 0.8846], ["O", 0.1286, 0.0086, 0.9614], ["O", 0.1258, 0.2574, 0.1016], ["Zr", 0.6071, 0.9968, 0.6889], ["Y", 0.1046, 0.9171, 0.3951], ["O", 0.8463, 0.1916, 0.4855], ["Zr", 0.3707, 0.5478, 0.6268], ["Zr", 0.0976, 0.4718, 0.7403], ["O", 0.215, 0.5795, 0.2271], ["Y", 0.8319, 0.2832, 0.752], ["O", 0.3364, 0.0653, 0.1982], ["O", 0.42, 0.7963, 0.2601], ["Zr", 0.662, 0.5855, 0.6246], ["Zr", 0.3042, 0.2561, 0.1449], ["O", 0.0014, 0.3386, 0.6273], ["O", 0.7631, 0.4617, 0.3469], ["O", 0.1863, 0.4903, 0.5745], ["O", 0.0823, 0.1315, 0.4544], ["Zr", 0.4637, 0.0346, 0.9203], ["Y", 0.4205, 0.7411, 0.8622], ["O", 0.4953, 0.5767, 0.9698], ["Zr", 0.439, 0.8091, 0.4427], ["O", 0.5557, 0.5469, 0.2597], ["O", 0.9201, 0.9252, 0.4927], ["Zr", 0.5984, 0.3651, 0.2893], ["O", 0.5457, 0.3634, 0.8244], ["Y", 0.8921, 0.8919, 0.1717], ["O", 0.0496, 0.6469, 0.7477], ["Zr", 0.8723, 0.376, 0.4733], ["Y", 0.2503, 0.9194, 0.0934], ["O", 0.4441, 0.2738, 0.2696], ["Y", 0.3681, 0.4141, 0.8915], ["Y", 0.3997, 0.6115, 0.1517], ["Y", 0.7407, 0.191, 0.0909], ["O", 0.8814, 0.0828, 0.7265], ["O", 0.5725, 0.0747, 0.0697], ["O", 0.0584, 0.7275, 0.4701], ["O", 0.4669, 0.9112, 0.6017], ["Y", 0.2971, 0.0003, 0.6488], ["O", 0.5019, 0.6586, 0.7], ["O", 0.5617, 0.2104, 0.4641], ["Zr", 0.1111, 0.6726, 0.1033], ["O", 0.9892, 0.2009, 0.8938], ["O", 0.8915, 0.8237, 0.7741], ["O", 0.7055, 0.216, 0.2772], ["O", 0.6988, 0.959, 0.5454], ["Y", 0.1472, 0.5785, 0.4017], ["O", 0.2955, 0.5811, 0.7864], ["O", 0.4371, 0.8811, 0.0352], ["O", 0.8502, 0.7132, 0.2768], ["O", 0.7733, 0.5824, 0.035], ["O", 0.7336, 0.9599, 0.286], ["O", 0.6603, 0.1817, 0.692], ["O", 0.2311, 0.2457, 0.3213], ["Zr", 0.9791, 0.3526, 0.0028], ["O", 0.0182, 0.5328, 0.0328], ["O", 0.522, 0.4562, 0.5695], ["O", 0.3289, 0.9272, 0.8334], ["O", 0.1174, 0.8245, 0.2168], ["O", 0.7158, 0.574, 0.8004]]}, "notes_on_the_results": {"known_limit": "Against 12 measured cases on GaN and SiC, ten of this method's conduction edges were within about 0.8 eV, as often high as low. MgO's was about 3 eV too low, and that of an oxide of Al and Ti 1.5 eV too high. So a change in the barrier for electrons between insulators was no better than predicting none. "}, "run_times": ["r²SCAN and HSE06 on the channel's crystal in our DFT code (4 atoms): 11 s on 16 vCPUs (Intel Xeon).", "melt, quench and vibrations of the glass with PET-MAD, 6 runs (98 atoms): 1,517 to 1,562 s each on 4 vCPUs (AMD EPYC).", "r²SCAN relaxation of the glass in our DFT code, 6 runs (98 atoms): 111 to 409 s each on 16 vCPUs (AMD EPYC).", "levels of the glass in our DFT code, once with HSE06 and twice with dielectric-dependent PBE0, 6 runs (98 atoms): 197 to 481 s each on 16 vCPUs (AMD EPYC, Intel Xeon).", "melt and quench of the insulator on the channel with PET-MAD, 10 runs (275 atoms): 709 to 1,829 s each on 16 vCPUs (AMD EPYC, Intel Xeon).", "r²SCAN relaxation of the stack in our DFT code, 10 runs (365 atoms): 313 to 678 s each on 16 vCPUs (AMD EPYC, Intel Xeon)."]}